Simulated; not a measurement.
{"reaction": "MgCl(OiPr) → MgCl + OiPr", "what": "Loss of OiPr from chloro(isopropoxo)magnesium as a radical, in the gas", "ligands": {"OiPr": "isopropoxo"}, "about": "Each species is calculated as one uncharged molecule in vacuum, in its lowest form found, whatever its form in a real solid, liquid or vapour. Molecules are chosen to fill series, and some have never been made.", "series": ["Loss of OiPr from MCl(OiPr) as a radical, in the gas", "Loss of X from MgClX as a radical, in the gas", "Loss of OiPr from Mg(OiPr)Z as a radical, in the gas"], "method": {"program": "The DFT code, in Gaussian basis sets, with all electrons and scalar relativity (X2C).", "structures": "Shapes, conformers and spins were searched with the learned potential OrbMol-v2. The lowest few of each spin were then relaxed in PBE0-D3(BJ), which also gave the harmonic vibrations. That used x2c-TZVPPall on C and H, and the energies' basis on other atoms.", "energies": "Single points on those structures, each with a search for lower electronic states, in x2c-TZVPPall (quadruple zeta from K on) with added diffuse functions, and with no counterpoise correction. Open shells are unrestricted, and so is a singlet where that lowers it. Each species has the spin that is lowest in ωB97M-V, which is the main method. ωB97M(2) is a double hybrid.", "CCSD(T)": "On restricted Hartree–Fock orbitals, in x2c-TZVPPall, plus MP2's change on going to x2c-QZVPPall with added diffuse functions. Hf to Hg instead have cc-pwCVTZ-PP and cc-pwCVQZ-PP, with core potentials. The valence is correlated, with any shells just under it, and the rest is frozen. It isn't extrapolated to a complete basis.", "thermal_terms": "An ideal gas at 1 bar, of rigid rotors with PBE0-D3(BJ)'s unscaled harmonic vibrations. The entropy of modes under about 100 cm⁻¹ is damped by Grimme's formula. Only one conformer counts, so entropies and free energies of floppy molecules are rough. All the methods share these terms, and the spin–orbit shift.", "charges_and_bond_orders": "Intrinsic charges and spin populations come from the DFT code's own form of intrinsic atomic orbitals, and bond orders are Wiberg–Mayer indices in similar orbitals.", "spin_orbit_coupling": "Only degenerate radicals' first-order lowering is counted, from their PBE0 orbitals, or for a free atom from the DFT code's built-in PBE atom."}, "check_against_measurements": "This reaction counts as unchecked, as the check had too few cases like it. On 36 measured main-group bond enthalpies (nearly all to H, halogens or alkyls, and none of them to Ga or In), ωB97M-V is off by a mean of 10 kJ/mol (3.1%), and passes the marks that were set beforehand.", "check_of_the_search": "Of 139 random reactions that were searched again, with 2.5 times the effort and other random starts, 0 of 263 species and 2 of 32 saddles came out over 4 kJ/mol lower. The largest fall in a barrier was 41 kJ/mol (13%). The reaction enthalpies moved by a mean of 0.1 kJ/mol (0.04%). That leaves out 1 whose repeat hadn't ended.", "products_less_reactants": {"enthalpy_at_298_K_kJ_per_mol": {"ωB97M-V": 399.5, "PBE0-D3(BJ)": 370.8, "r²SCAN-D4": 372.3, "ωB97M(2)": 387.7, "CCSD(T)": 408.0}, "agreement": "The 5 values agree on its sign. They span 37 kJ/mol, or 9% of ωB97M-V's.", "its_parts_kJ_per_mol": {"ωB97M-V electronic energy": 408.3, "spin–orbit shift": 0.0, "PBE0-D3(BJ) zero-point energy": -9.4, "heating to 298 K": 0.6}, "PBE0-D3(BJ)_entropy_at_298_K_J_per_mol_K": 153, "ωB97M-V_Gibbs_energy_at_1_bar_kJ_per_mol": {"298 K": 354, "500 K": 321, "700 K": 288}, "D3(BJ)_dispersion's_part_of_PBE0's_value_kJ_per_mol": 4.9}, "the_broken_bond_in_PBE0-D3(BJ)": {"ligand": "OiPr", "distances_Å": {"Mg–O": 1.752}, "bond_order": 0.31, "relaxed_force_constant_N_per_m": 361, "ligand's_intrinsic_charge_e": -0.87, "ligand's_Bader_charge_e": -0.88, "electronic_energy_to_part_the_unrelaxed_fragments_kJ_per_mol": 383, "their_relaxation_afterwards_kJ_per_mol": {"the rest": -1, "the ligand": -5}}, "ceilings_on_the_rate": {"method": "A rough ceiling, as no path was searched: the equilibrium constant, times the rate at which the two products would rejoin if every collision of hard spheres 5 Å across did so, and at most kT/h. A barrier to rejoining, a change of spin or the need to line up makes the real rate lower, perhaps by powers of ten. It's the forward rate alone, in the high-pressure limit, so a small molecule at a reactor's pressure can be far slower, and a surface far faster. The rates aren't checked against measurements, and an error of 10 kJ/mol changes one 8-fold at 300 °C. The methods share their entropies, whose error can be tenfold too, and isn't in the spread.", "200 °C": {"log10_of_the_rate_per_s": {"ωB97M-V": -26.1, "PBE0-D3(BJ)": -22.9, "r²SCAN-D4": -23.1, "ωB97M(2)": -24.8, "CCSD(T)": -27.0}, "spread_across_methods_in_powers_of_ten": 4.1, "in_ωB97M-V": {"set_by": "the products' parting", "ΔH_kJ_per_mol": 399, "log10_of_the_prefactor_of_exp(−ΔH/RT)_per_s": 17.9}}, "300 °C": {"log10_of_the_rate_per_s": {"ωB97M-V": -18.3, "PBE0-D3(BJ)": -15.7, "r²SCAN-D4": -15.9, "ωB97M(2)": -17.3, "CCSD(T)": -19.1}, "spread_across_methods_in_powers_of_ten": 3.4, "in_ωB97M-V": {"set_by": "the products' parting", "ΔH_kJ_per_mol": 398, "log10_of_the_prefactor_of_exp(−ΔH/RT)_per_s": 17.9}}, "400 °C": {"log10_of_the_rate_per_s": {"ωB97M-V": -12.9, "PBE0-D3(BJ)": -10.7, "r²SCAN-D4": -10.8, "ωB97M(2)": -12.0, "CCSD(T)": -13.6}, "spread_across_methods_in_powers_of_ten": 2.9, "in_ωB97M-V": {"set_by": "the products' parting", "ΔH_kJ_per_mol": 397, "log10_of_the_prefactor_of_exp(−ΔH/RT)_per_s": 17.9}}}, "species": [{"species": "MgCl(OiPr)", "name": "chloro(isopropoxo)magnesium", "formula": "C3H7ClMgO", "spin": "singlet", "starts_relaxed": {"by the learned potential": 32, "by DFT, until clearly higher": 1}, "in_PBE0-D3(BJ)": {"bonds_to_the_centre": [{"ligand": "Cl", "count": 1, "distances_Å": {"Mg–Cl": 2.176}, "bond_order": 0.39, "relaxed_force_constant_N_per_m": 204, "ligand's_intrinsic_charge_e": -0.8}, {"ligand": "OiPr", "count": 1, "distances_Å": {"Mg–O": 1.752}, "bond_order": 0.31, "relaxed_force_constant_N_per_m": 361, "ligand's_intrinsic_charge_e": -0.87}], "angles_degrees": {"Cl–Mg–O": [179]}, "centre's_charge_e": {"intrinsic": 1.68, "Bader": 1.73}, "dipole_moment_D": 1.74, "highest_filled_level_eV": -7.39, "orbital_gap_eV": 5.98, "zero_point_energy_kJ_per_mol": 260.0, "entropy_at_298_K_J_per_mol_K": 381, "strongest_harmonic_infrared_bands_[cm⁻¹,km/mol]": [[126, 122], [680, 72], [1270, 394], [3117, 69], [3125, 64]], "atoms_Å": "Mg 0.000 0.000 0.000; Cl -0.246 1.503 -1.555; C 1.298 -3.282 1.635; C 0.328 -2.239 2.165; C -1.034 -2.847 2.454; O 0.211 -1.186 1.272; H 1.438 -4.095 2.351; H 2.270 -2.830 1.434; H 0.916 -3.708 0.702; H 0.733 -1.853 3.114; H -0.963 -3.647 3.194; H -1.718 -2.086 2.835; H -1.460 -3.265 1.537"}}, {"species": "MgCl", "name": "magnesium monochloride", "formula": "ClMg", "spin": "doublet", "⟨S²⟩_in_ωB97M-V": 0.751, "starts_relaxed": {"by the learned potential": 8, "by DFT, until clearly higher": 1}, "in_PBE0-D3(BJ)": {"bonds_to_the_centre": [{"ligand": "Cl", "count": 1, "distances_Å": {"Mg–Cl": 2.211}, "bond_order": 0.33, "relaxed_force_constant_N_per_m": 173, "ligand's_intrinsic_charge_e": -0.87}], "centre's_charge_e": {"intrinsic": 0.87, "Bader": 0.87}, "centre's_intrinsic_spin_population": 0.88, "dipole_moment_D": 3.41, "highest_filled_level_eV": -5.79, "orbital_gap_eV": 2.95, "zero_point_energy_kJ_per_mol": 2.7, "entropy_at_298_K_J_per_mol_K": 234, "strongest_harmonic_infrared_bands_[cm⁻¹,km/mol]": [[452, 73]], "atoms_Å": "Mg 0.000 0.000 0.000; Cl 0.024 0.766 2.074"}}, {"species": "OiPr", "name": "isopropoxyl radical", "formula": "C3H7O", "smiles": "CC(C)[O]", "spin": "doublet", "⟨S²⟩_in_ωB97M-V": 0.754}], "run_times": ["search over shapes, conformers and spins, with the learned potential OrbMol-v2, 3 runs (2 to 13 atoms): 14 to 70 s each on 4 vCPUs (AMD EPYC).", "PBE0-D3(BJ) relaxations and vibrations, in the DFT code, 3 runs (2 to 13 atoms): 16 to 124 s each on 4 vCPUs (AMD EPYC).", "single points in four functionals, with PBE0's charges and bond orders, in the DFT code, 3 runs (2 to 13 atoms): 14 to 97 s each on 4 vCPUs (AMD EPYC).", "CCSD(T) in a triple-zeta basis, and MP2 in a quadruple-zeta one, in the DFT code (13 atoms): 72 s on 16 vCPUs (AMD EPYC).", "CCSD(T) in a triple-zeta basis, and MP2 in a quadruple-zeta one, in the DFT code (2 atoms): 9 s on 4 vCPUs (AMD EPYC).", "CCSD(T) in a triple-zeta basis, and MP2 in a quadruple-zeta one, in the DFT code (11 atoms): 95 s on 8 vCPUs (AMD EPYC).", "PBE0-D3(BJ) single points of the two unrelaxed fragments, in the DFT code (11 atoms): 8 s on 4 vCPUs (AMD EPYC)."]}